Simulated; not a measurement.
{"formula": "MgRh2Sb", "space_group": "I4/mmm", "property": "Mössbauer parameters", "of": {"nucleus": "121Sb"}, "method": {"name": "r²SCAN", "program": "dft", "known_error": "In our tests its isomer shifts missed 16 measured ones by 0.5 mm/s on average, and its quadrupole couplings missed 83 measured ones of various elements, three of them Sb's, by 10% in the median."}, "notes": ["The parameters are for atoms at rest. Velocities are for the γ ray of 37.13 keV. The coupling is eQVzz, for the ground level's tabulated quadrupole moment Q of −543 mb (Stone, IAEA, INDC(NDS)-0833, 2021).", "The isomer shift is against InSb, from the density at the nucleus by a straight line that is fitted to the measured shifts of 16 sites. In our tests that line put InSb itself at +0.47 mm/s, and not at zero. How well it ranks similar crystals hasn't been tested.", "Spin–orbit coupling is left out, which can move the gradients at and beside Sb. In our tests it moved some heavy elements' by next to nothing, and Bi's in Bi₂Se₃ by over half."], "structure": {"cell": {"a": 4.238, "c": 6.968}, "sites": [["Mg", "2a", 0, 0, 0], ["Rh", "4d", 0, 0.5, 0.25], ["Sb", "2b", 0, 0, 0.5]], "relaxed_in": "r²SCAN", "starting_structure": "a calculated one from the Alexandria database"}, "values": {"sites": {"Sb": {"isomer_shift_mm_per_s": 3.11, "quadrupole_coupling_mm_per_s": 1.76, "Vzz_1e21_V_per_m2": -4.01, "asymmetry": 0, "Vzz_axis": "along c"}}}, "ground_state": {"method": "r²SCAN", "program": "dft", "energy_above_hull_meV_per_atom": 45, "magnetic_order": "none"}, "notes_on_the_results": {"notes": ["By Löwdin's projections, Sb's valence shell holds 1.54 s and 3.59 p electrons, of which the p orbital along the axis of Vzz holds 1.21 electrons, and the two across it 1.19 each on average. These counts move charge from anions to cations, so they compare only between sites with like neighbours, and to about 0.03 electron. In our tests an imbalance of under 0.2 electron followed the gradient poorly. In a few test crystals an s electron was worth about −19 mm/s of shift, and a p electron +1."]}, "run_times": {"this_property": ["r²SCAN single point with electric field gradients (4 atoms, 16,384 k-points): 36 s on 16 vCPUs (Intel Xeon).", "r²SCAN single point with electric field gradients (4 atoms, 19×19×19 k-mesh): 30 s on 4 vCPUs (Intel Xeon).", "r²SCAN single point (4 atoms, 3,456 k-points): 19 s on 4 vCPUs (Intel Xeon).", "Together these used 13 vCPU-minutes."]}}